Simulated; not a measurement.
{"formula": "BeSiN2", "space_group": "I-42d", "property": "dielectric response", "method": {"name": "r²SCAN perturbation theory, at 0 K", "program": "dft", "known_error": "In our tests against measurements, in r²SCAN, electronic permittivities of main-group and closed-shell compounds were typically 4% too high (65 crystals), and static ones under 20 were 4% off (85, mostly measured at room temperature)."}, "notes": ["The indices and the reflectance, at normal incidence, hold well below the gap and above the vibrations, and the polarisability is by Clausius and Mossotti's relation. A single permittivity is a mean over directions, and the single index and the reflectance follow from the mean electronic permittivity. The principal indices are listed lowest first, and the birefringence is their spread.", "Tensors have x along a and y in the plane of a and b, and a Born tensor is that of the atom at its site's listed position, with a row for each direction of the field.", "The listed frequencies are harmonic, at Γ and transverse, with each degenerate set given once. Stability away from Γ wasn't calculated.", "The static permittivity is for a cell that keeps its shape, so it leaves out any part from a piezoelectric strain.", "The remaining notes are on the crystal's structure and ground state.", "The gap in r²SCAN is typically 20 to 30% too narrow, by our tests."], "structure": {"cell": {"a": 4.051, "c": 8.116}, "sites": [["Be", "4a", 0, 0, 0], ["Si", "4b", 0, 0, 0.5], ["N", "8d", 0.2558, 0.25, 0.125]], "relaxed_in": "r²SCAN", "starting_structure": "a calculated one from the Alexandria database"}, "values": {"static_permittivity": 8.27, "electronic_permittivity": 4.29, "ionic_permittivity": 3.98, "refractive_index": 2.07, "principal_refractive_indices": [2.067, 2.067, 2.076], "birefringence": 0.009, "reflectance_below_the_gap": 0.122, "electronic_polarisability_Å3_per_formula_unit": 4.15, "static_permittivity_tensor": [[8.22, 0, 0], [0, 8.22, 0], [0, 0, 8.36]], "electronic_permittivity_tensor": [[4.27, 0, 0], [0, 4.27, 0], [0, 0, 4.31]], "born_charges_e": [{"site": "Be", "mean": 1.72, "tensor": [[1.77, 0.1, 0], [-0.1, 1.77, 0], [0, 0, 1.63]]}, {"site": "Si", "mean": 3.14, "tensor": [[3.06, -0.16, 0], [0.16, 3.06, 0], [0, 0, 3.31]]}, {"site": "N", "mean": -2.43, "tensor": [[-2.35, 0, 0], [0, -2.47, 0.26], [0, 0.22, -2.47]]}], "infrared_active_frequencies_cm-1": [457, 519, 549, 641, 681, 681, 769, 874, 902], "permittivity_that_each_adds": [0.0, 0.04, 0.24, 0.06, 0.68, 0.87, 1.05, 0.6, 0.43], "other_optical_frequencies_cm-1": [510, 666, 726, 761, 840, 889], "highest_polar_longitudinal_frequency_cm-1": 1101}, "ground_state": {"method": "r²SCAN", "program": "dft", "energy_above_hull_meV_per_atom": 0, "magnetic_order": "none"}, "notes_on_the_results": {"notes": ["Of the 3.98 that the ions add to the mean permittivity, 1.05 comes from the vibration at 769 cm⁻¹ (kinetic energy 56% N and 42% Si), 0.87 from that at 681 cm⁻¹ (58% N and 38% Be) and 0.68 from that at 681 cm⁻¹ (83% Be). The lowest vibration that adds 0.1 or more is at 549 cm⁻¹ (78% N and 18% Si), and adds 0.24. The polar vibrations' mean frequency, weighted by what each adds and taken over inverse squares, is 730 cm⁻¹.", "The lowest optical vibration's kinetic energy is 64% Si, 24% N and 13% Be, and the highest one's 80% N and 19% Si."]}, "run_times": {"this_property": ["r²SCAN DFPT Γ-point phonons, permittivity and Born charges with their ground state (8 atoms, 128 k-points, further k-points of its own for the field's response): 17 s on 4 vCPUs (AMD EPYC)."]}}